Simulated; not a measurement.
{"subject": "A step of wet etching: the W–O bond of WO₂(OH)–OWO₂OH, attacked in water by HF₂⁻, with no further water molecules", "context": "The cluster is a free molecule that stands for one site of WO₃, as on the metal in an oxidising bath, with no lattice to hold it. A metal starts with at most four neighbours here, fewer than it has in many solids, and so may react far more easily than its film. Its levels include its uptake of water, which is taken to be fast, so they aren't like for like with a nonmetal's. It can take up only the case's own few waters, which it shares with any second metal, so it may still have too few. The etchant is met in buffered and dilute HF. Clusters and etchants are crossed systematically, so this needn't be a workable etch, and one step's rate isn't a film's etch rate.", "cluster_smiles": "[O]=[W](=[O])([OH])[O:2][W:1](=[O])(=[O])[OH]", "etchant_smiles": "[F-:3].F", "numbered_atoms": "1 is the centre, 2 leaves it, and 3 or an atom like it attacks. Protons on N, O, S and halogens are free to move, so the names are of the starting forms.", "total_charge": -1, "method": {"search": "A learned potential (OrbMol-v2), with a correction for the solvent that we fitted to DFT, searched at random for the complexes, intermediates and saddles, with protons passing directly or by way of the other molecules. It kept only paths on which the named etchant breaks the named bond, though a water may bind the centre too, and which leave the cluster's other bonds whole. So an attack by another of the molecules, on another bond or on a capping group may be faster. It also left out structures with a further bridge to a metal, which can be much lower. Most of that search ran on a quicker network that we taught to copy the potential, which then refined the lowest. A second search tried more of the waters on each metal, and other ways of sharing them and their protons, at the minima and saddles of the likelier paths, and a third did so again at those that then seemed to decide the barrier. DFT converged those that seemed clearly lower, and ωB97M-V chose among them. B3LYP-D4 binds each of a metal's ligands about 10 kJ/mol more weakly than ωB97M-V. That, and its liking for H₃O⁺, were then allowed for in choosing those forms, the paths and the side wells. All structures are closed shells, so no path by way of radicals, or of the solid's own electrons and holes, was searched.", "structures_and_vibrations": "B3LYP-D4 in PySCF, in a C-PCM continuum of water with SMD's radii (but at least 2 Å for metals), then converged the lowest candidates, followed each saddle downhill to both its ends by relaxations in short steps, and gave the vibrations, by differences of its forces. Its basis is def2-SVP on H to F, and def2-TZVP on heavier atoms without the main groups' f functions, with diffuse functions on N, chalcogens and halogens. Every structure, vibration and energy here is from DFT or beyond. ", "energies": "Final energies are single points by PySCF, in the def2-TZVPD basis with density fitting, in SMD's continuum of water at 25 °C, with SMD18's radii for Br and I and at least 2 Å for each metal. Elements past Kr have def2's scalar-relativistic core potentials, and there is no other relativity, no spin–orbit coupling and no counterpoise correction. The second continuum is C-PCM, with 1.2 times the van der Waals radii (1.32 Å for H, and at least 2.4 Å for metals) and no surface tensions. The values in a vacuum are on the same structures. There most ions with two or more negative charges don't bind their last electrons, which only the basis holds in. CCSD(T) is a composite estimate of its basis limit in a vacuum, with ωB97M-V's solvation energy added: Hartree–Fock in quadruple zeta, MP2's correlation extrapolated from triple and quadruple zeta (both by PySCF), and Psi4's DLPNO-CCSD(T) less its local MP2 in triple zeta, with its normal cut-offs, but for a tight one on pairs and looser ones on triples. The bases are jun-cc-pV(n+d)Z for H, B to F and Al to Cl, cc-pwCVnZ for the d block, and aug-cc-pwCVnZ less its highest diffuse shell for the heavier p block, with core potentials from Cu on. The d block's outer cores and the heavier p block's d shells are correlated, and other cores are frozen. On 14 small reactions of ours, the local approximation was 0.014 eV (0.6% of their mean size) from canonical CCSD(T) on average, and at most 0.04 eV (3%), and bound every complex a little too weakly.", "charges_and_bond_orders": "Charges, Wiberg's bond orders (both in intrinsic atomic orbitals) and frontier levels are ωB97M-V's in SMD. Atoms are numbered by their lines in that point's own structure, and angles are in degrees.", "free_energies": "A free energy adds to each method's energy the zero-point and thermal terms of a rigid rotor and harmonic oscillator, with Grimme's free-rotor entropy for soft modes, at 1 mol/L. Each state is the lowest arrangement that was found for it, with no symmetry number or entropy of conformers, so values are for one bond. Changes of conformer and of hydrogen bonds, the moves of protons away from an intermediate's centre or within the reactants' and products' complexes, and a metal's uptake of water are all taken to be fast.", "barriers_and_rates": "The barrier is the largest rise in free energy along the path, from the separate reactants, their complex, or any intermediate that is reached before that rise's top. B3LYP-D4, with estimated thermal terms, judges which minima off the path are so reached. But where such a minimum seemed deep enough to raise the barrier, and its way in lay within about 30 kJ/mol of that top, ωB97M-V at 25 °C settles it for all methods. Every method's barrier is along the path that is lowest by ωB97M-V, which needn't be its own lowest. Rates are Eyring's, with no tunnelling or recrossing. The continuum is that of pure water at 25 °C at every temperature, which is a rough stand-in for a hot or concentrated bath, and its own entropy is counted in the energy. Bringing molecules together costs a gas's entropy here, so a barrier from the separate reactants probably grows too fast with temperature, by roughly 15 kJ/mol in 100 K, and these rates give no reliable activation energy."}, "known_errors": "These calculations missed their check against measurements, in every method. On 31 measured rates of molecules in water, ωB97M-V's barriers are 13 kJ/mol (17%) off on average, which is over a hundredfold in rate. It orders 49 of 53 clearly different pairs of molecules' rates rightly, but its differences are about as far off as the measured ones are large. Against 19 etch rates of Si, Ge and their compounds, each taken as one site's barrier, it's 27 kJ/mol (30%) off, and orders only 16 of 21 clear pairs rightly, so it doesn't predict selectivities. Its 22 activation energies are 30 kJ/mol (51%) too low on average. No molecule tested an oxidation, fluoride's attack on Si, or any bond of Si or Ge but Si–O, and nothing tested HfO₂, ZrO₂, a low-k film or any III–V compound but AlN. For metals, ωB97M-V's barriers are 15 kJ/mol (29%) too low on average for eight exchanges on dissolved Al and Ga. Against nine etch rates of metals' oxides they are 44 (54%) too low, and order only 8 of 14 clear pairs rightly. The continuum alone hydrates a small ion too weakly, so with few waters the separate reactants lie too high, by tens of kJ/mol where there are none, and the levels above them are too low. The barrier can still be much higher, with so little water to carry a proton or hydrate the group that leaves. In our own tests, three new searches in place of the one, with an earlier and less thorough way of following them up, moved 102 barriers by 4 kJ/mol (6%) on average, 13 of them by over 10, and by at most 26. Converging and vibrating the structures again in a triple-zeta basis on every atom moved 21 smaller cases' barriers by 1.2 kJ/mol (1.4%) on average, and by at most 4. The forces leave out the grid's response. Adding it, on a finer grid, moved 34 structures' free energies by 0.3 kJ/mol on average (0.4% of a typical barrier), and by at most 3.", "separate_reactants": {"about": "The zero of every level is the cluster alone at 1 mol/L, and the etchant together with its waters at 1 mol/L, each in the continuum. Its metal has taken up no more water there, so the other levels include any that it then binds.", "cluster": {"centre": "W6", "centre's_charge": 2.16, "centre's_neighbours": [{"atoms": "W6–O5", "group": "O(W), which leaves", "length_ang": 1.892, "bond_order": 0.8, "charge": -0.81, "hydrogen_bonds_accepted": 0}, {"atoms": "W6–O7", "group": "OH", "length_ang": 1.877, "bond_order": 0.91, "charge": -0.78, "hydrogen_bonds_accepted": 0, "angle_from_the_leaving_atom": 113}, {"atoms": "W6–O8", "group": "O", "length_ang": 1.726, "bond_order": 1.68, "charge": -0.71, "hydrogen_bonds_accepted": 0, "angle_from_the_leaving_atom": 110}, {"atoms": "W6–O9", "group": "O", "length_ang": 1.725, "bond_order": 1.69, "charge": -0.71, "hydrogen_bonds_accepted": 0, "angle_from_the_leaving_atom": 109}], "highest_filled_eV": -11.31, "lowest_empty_eV": 0.129, "imaginary_modes_counted_as_real_per_cm": ["20i"]}, "etchant_with_its_waters": {"molecules": "HF₂⁻", "highest_filled_eV": -11.583}}, "mechanism": "binding first: the metal takes a new group, beside its waters or in place of one, and the bond breaks afterwards", "lowest_path_found": [{"point": "the reactants' complex", "molecules": "W₂H₂O₇ + HF₂⁻", "free_energy_at_25_C_kJ_per_mol": {"ωB97M-V": -21.2, "PBE0-D3(BJ)": -28.4, "r²SCAN-D4": -33.7, "LC-ωPBE-D3(BJ)": -18.1, "ωB97M-V in C-PCM": -28.0}, "energy_without_thermal_terms_by_ωB97M-V_kJ_per_mol": -65.6, "centre": "W6", "centre's_charge": 2.14, "centre's_neighbours": [{"atoms": "W6–O5", "group": "O(W), which leaves", "length_ang": 1.898, "bond_order": 0.79, "charge": -0.82, "hydrogen_bonds_accepted": 0}, {"atoms": "W6–O7", "group": "O", "length_ang": 1.73, "bond_order": 1.65, "charge": -0.74, "hydrogen_bonds_accepted": 0, "angle_from_the_leaving_atom": 109}, {"atoms": "W6–O8", "group": "O", "length_ang": 1.732, "bond_order": 1.65, "charge": -0.73, "hydrogen_bonds_accepted": 0, "angle_from_the_leaving_atom": 110}, {"atoms": "W6–O9", "group": "OH", "length_ang": 1.853, "bond_order": 0.99, "charge": -0.78, "hydrogen_bonds_accepted": 0, "angle_from_the_leaving_atom": 112}]}, {"point": "saddle 1", "what": "Between the two ends of its descents, W6–F10 forms.", "unstable_mode_per_cm": "70i", "that_mode_mostly_changes": ["W6–F10"], "free_energy_at_25_C_kJ_per_mol": {"ωB97M-V": -9.2, "PBE0-D3(BJ)": -10.8, "r²SCAN-D4": -21.1, "LC-ωPBE-D3(BJ)": -2.8, "ωB97M-V in C-PCM": -24.3}, "energy_without_thermal_terms_by_ωB97M-V_kJ_per_mol": -56.6, "centre": "W6", "centre's_charge": 2.13, "centre's_neighbours": [{"atoms": "W6–O5", "group": "O(W), which leaves", "length_ang": 1.893, "bond_order": 0.8, "charge": -0.82, "hydrogen_bonds_accepted": 0}, {"atoms": "W6–O7", "group": "O", "length_ang": 1.725, "bond_order": 1.7, "charge": -0.7, "hydrogen_bonds_accepted": 0, "angle_from_the_leaving_atom": 107}, {"atoms": "W6–O8", "group": "O", "length_ang": 1.728, "bond_order": 1.66, "charge": -0.73, "hydrogen_bonds_accepted": 0, "angle_from_the_leaving_atom": 110}, {"atoms": "W6–O9", "group": "OH", "length_ang": 1.884, "bond_order": 0.9, "charge": -0.79, "hydrogen_bonds_accepted": 0, "angle_from_the_leaving_atom": 116}, {"atoms": "W6–F10", "group": "FH", "length_ang": 2.929, "bond_order": 0.04, "charge": -0.6, "hydrogen_bonds_accepted": 1, "angle_from_the_leaving_atom": 83}]}, {"point": "intermediate 1", "what": "an intermediate with the bond whole, and a new group other than water on the metal", "molecules": "W₂H₂O₇F⁻ + HF", "free_energy_at_25_C_kJ_per_mol": {"ωB97M-V": -49.4, "PBE0-D3(BJ)": -45.6, "r²SCAN-D4": -58.7, "LC-ωPBE-D3(BJ)": -44.7, "ωB97M-V in C-PCM": -74.0}, "energy_without_thermal_terms_by_ωB97M-V_kJ_per_mol": -102.6, "centre": "W6", "centre's_charge": 2.15, "centre's_neighbours": [{"atoms": "W6–O5", "group": "O(W), which leaves", "length_ang": 1.959, "bond_order": 0.66, "charge": -0.81, "hydrogen_bonds_accepted": 0}, {"atoms": "W6–O7", "group": "O", "length_ang": 1.732, "bond_order": 1.67, "charge": -0.72, "hydrogen_bonds_accepted": 0, "angle_from_the_leaving_atom": 97}, {"atoms": "W6–O8", "group": "O", "length_ang": 1.732, "bond_order": 1.67, "charge": -0.72, "hydrogen_bonds_accepted": 0, "angle_from_the_leaving_atom": 97}, {"atoms": "W6–O9", "group": "OH", "length_ang": 2.046, "bond_order": 0.51, "charge": -0.82, "hydrogen_bonds_accepted": 1, "angle_from_the_leaving_atom": 81}, {"atoms": "W6–F11", "group": "F", "length_ang": 1.94, "bond_order": 0.58, "charge": -0.57, "hydrogen_bonds_accepted": 0, "angle_from_the_leaving_atom": 159}]}, {"point": "saddle 2", "what": "Between the two ends of its descents, W6–O5 breaks and H13 moves from O9 to O1.", "unstable_mode_per_cm": "1034i", "that_mode_mostly_changes": ["O9–H13", "O1–H13"], "free_energy_at_25_C_kJ_per_mol": {"ωB97M-V": -13.6, "PBE0-D3(BJ)": -17.0, "r²SCAN-D4": -34.9, "LC-ωPBE-D3(BJ)": -6.6, "ωB97M-V in C-PCM": -39.9}, "energy_without_thermal_terms_by_ωB97M-V_kJ_per_mol": -58.1, "centre": "W6", "centre's_charge": 2.14, "centre's_neighbours": [{"atoms": "W6–O5", "group": "O(W), which leaves", "length_ang": 2.465, "bond_order": 0.17, "charge": -0.79, "hydrogen_bonds_accepted": 0}, {"atoms": "W6–O7", "group": "O", "length_ang": 1.731, "bond_order": 1.67, "charge": -0.71, "hydrogen_bonds_accepted": 0, "angle_from_the_leaving_atom": 171}, {"atoms": "W6–O8", "group": "O", "length_ang": 1.766, "bond_order": 1.4, "charge": -0.76, "hydrogen_bonds_accepted": 1, "angle_from_the_leaving_atom": 82}, {"atoms": "W6–O9", "group": "O", "length_ang": 1.807, "bond_order": 1.21, "charge": -0.78, "hydrogen_bonds_accepted": 1, "angle_from_the_leaving_atom": 82}, {"atoms": "W6–F10", "group": "F", "length_ang": 1.908, "bond_order": 0.63, "charge": -0.54, "hydrogen_bonds_accepted": 0, "angle_from_the_leaving_atom": 73}], "other_changing_bonds": [{"atoms": "O1–H13", "length_ang": 1.195, "bond_order": 0.42}, {"atoms": "O9–H13", "length_ang": 1.226, "bond_order": 0.4}]}, {"point": "the products' complex", "molecules": "WHO₃F₂⁻ + WH₂O₄", "free_energy_at_25_C_kJ_per_mol": {"ωB97M-V": -51.5, "PBE0-D3(BJ)": -44.9, "r²SCAN-D4": -61.1, "LC-ωPBE-D3(BJ)": -44.2, "ωB97M-V in C-PCM": -57.1}, "energy_without_thermal_terms_by_ωB97M-V_kJ_per_mol": -111.4, "centre": "W6", "centre's_charge": 2.18, "centre's_neighbours": [{"atoms": "W6–O5", "group": "O(W), which leaves", "length_ang": 3.947, "bond_order": 0, "charge": -0.75, "hydrogen_bonds_accepted": 1}, {"atoms": "W6–O7", "group": "O", "length_ang": 1.727, "bond_order": 1.7, "charge": -0.7, "hydrogen_bonds_accepted": 0}, {"atoms": "W6–O8", "group": "O", "length_ang": 1.75, "bond_order": 1.53, "charge": -0.75, "hydrogen_bonds_accepted": 1}, {"atoms": "W6–O9", "group": "OH", "length_ang": 1.915, "bond_order": 0.83, "charge": -0.83, "hydrogen_bonds_accepted": 0}, {"atoms": "W6–F10", "group": "F", "length_ang": 1.954, "bond_order": 0.56, "charge": -0.59, "hydrogen_bonds_accepted": 0}, {"atoms": "W6–F11", "group": "F", "length_ang": 2.0, "bond_order": 0.47, "charge": -0.59, "hydrogen_bonds_accepted": 1}]}], "another_path": {"mechanism": "binding first: the metal takes a new group, beside its waters or in place of one, and the bond breaks afterwards", "points": ["the reactants' complex", "saddle 1", "intermediate 1", {"point": "saddle 3", "what": "Between the two ends of its descents, W6–F10 forms and H14 moves from F10 to O9.", "unstable_mode_per_cm": "450i", "that_mode_mostly_changes": ["F10–H14", "O9–H14"], "free_energy_at_25_C_kJ_per_mol": {"ωB97M-V": -18.7, "PBE0-D3(BJ)": -11.0, "r²SCAN-D4": -29.9, "LC-ωPBE-D3(BJ)": -13.9, "ωB97M-V in C-PCM": -45.7}, "energy_without_thermal_terms_by_ωB97M-V_kJ_per_mol": -68.6, "centre": "W6", "centre's_charge": 2.12, "centre's_neighbours": [{"atoms": "W6–O5", "group": "O(W), which leaves", "length_ang": 1.965, "bond_order": 0.65, "charge": -0.81, "hydrogen_bonds_accepted": 0}, {"atoms": "W6–O7", "group": "O", "length_ang": 1.722, "bond_order": 1.72, "charge": -0.68, "hydrogen_bonds_accepted": 0, "angle_from_the_leaving_atom": 98}, {"atoms": "W6–O8", "group": "O", "length_ang": 1.733, "bond_order": 1.67, "charge": -0.71, "hydrogen_bonds_accepted": 0, "angle_from_the_leaving_atom": 95}, {"atoms": "W6–O9", "group": "OH₂", "length_ang": 2.135, "bond_order": 0.4, "charge": -0.8, "hydrogen_bonds_accepted": 0, "angle_from_the_leaving_atom": 83}, {"atoms": "W6–F10", "group": "F", "length_ang": 2.701, "bond_order": 0.08, "charge": -0.67, "hydrogen_bonds_accepted": 1, "angle_from_the_leaving_atom": 84}, {"atoms": "W6–F11", "group": "F", "length_ang": 1.926, "bond_order": 0.6, "charge": -0.56, "hydrogen_bonds_accepted": 0, "angle_from_the_leaving_atom": 158}], "other_changing_bonds": [{"atoms": "O9–H14", "length_ang": 1.178, "bond_order": 0.45}, {"atoms": "F10–H14", "length_ang": 1.176, "bond_order": 0.37}]}, {"point": "intermediate 2", "what": "an intermediate with the bond whole, and a new group other than water on the metal", "molecules": "W₂H₃O₇F₂⁻", "free_energy_at_25_C_kJ_per_mol": {"ωB97M-V": -91.4, "PBE0-D3(BJ)": -74.6, "r²SCAN-D4": -95.5, "LC-ωPBE-D3(BJ)": -83.0, "ωB97M-V in C-PCM": -124.4}, "energy_without_thermal_terms_by_ωB97M-V_kJ_per_mol": -151.0, "centre": "W6", "centre's_charge": 2.13, "centre's_neighbours": [{"atoms": "W6–O5", "group": "O(W), which leaves", "length_ang": 2.126, "bond_order": 0.38, "charge": -0.84, "hydrogen_bonds_accepted": 0}, {"atoms": "W6–O7", "group": "O", "length_ang": 1.74, "bond_order": 1.64, "charge": -0.73, "hydrogen_bonds_accepted": 0, "angle_from_the_leaving_atom": 162}, {"atoms": "W6–O8", "group": "O", "length_ang": 1.73, "bond_order": 1.69, "charge": -0.7, "hydrogen_bonds_accepted": 0, "angle_from_the_leaving_atom": 94}, {"atoms": "W6–O9", "group": "OH₂", "length_ang": 2.343, "bond_order": 0.21, "charge": -0.74, "hydrogen_bonds_accepted": 0, "angle_from_the_leaving_atom": 79}, {"atoms": "W6–F10", "group": "F", "length_ang": 1.925, "bond_order": 0.6, "charge": -0.56, "hydrogen_bonds_accepted": 0, "angle_from_the_leaving_atom": 81}, {"atoms": "W6–F11", "group": "F", "length_ang": 1.928, "bond_order": 0.6, "charge": -0.57, "hydrogen_bonds_accepted": 0, "angle_from_the_leaving_atom": 82}]}, {"point": "saddle 4", "what": "Between the two ends of its descents, W6–O5 breaks.", "unstable_mode_per_cm": "36i", "that_mode_mostly_changes": ["O5–W6"], "free_energy_at_25_C_kJ_per_mol": {"ωB97M-V": -54.0, "PBE0-D3(BJ)": -39.3, "r²SCAN-D4": -59.7, "LC-ωPBE-D3(BJ)": -45.7, "ωB97M-V in C-PCM": -84.3}, "energy_without_thermal_terms_by_ωB97M-V_kJ_per_mol": -111.6, "note": "By ωB97M-V, with the thermal terms, it lies under a neighbouring minimum, and so is no barrier from that side.", "centre": "W6", "centre's_charge": 2.15, "centre's_neighbours": [{"atoms": "W6–O5", "group": "O(W), which leaves", "length_ang": 2.934, "bond_order": 0.06, "charge": -0.74, "hydrogen_bonds_accepted": 0}, {"atoms": "W6–O7", "group": "O", "length_ang": 1.727, "bond_order": 1.68, "charge": -0.71, "hydrogen_bonds_accepted": 0, "angle_from_the_leaving_atom": 175}, {"atoms": "W6–O8", "group": "OH", "length_ang": 1.976, "bond_order": 0.67, "charge": -0.81, "hydrogen_bonds_accepted": 1, "angle_from_the_leaving_atom": 83}, {"atoms": "W6–O9", "group": "O", "length_ang": 1.742, "bond_order": 1.62, "charge": -0.75, "hydrogen_bonds_accepted": 0, "angle_from_the_leaving_atom": 76}, {"atoms": "W6–F10", "group": "F", "length_ang": 1.98, "bond_order": 0.5, "charge": -0.63, "hydrogen_bonds_accepted": 0, "angle_from_the_leaving_atom": 72}, {"atoms": "W6–F11", "group": "F", "length_ang": 1.934, "bond_order": 0.59, "charge": -0.57, "hydrogen_bonds_accepted": 0, "angle_from_the_leaving_atom": 74}]}, "the products' complex"], "barrier_at_25_C_kJ_per_mol": {"ωB97M-V": 39.9, "PBE0-D3(BJ)": 35.3, "r²SCAN-D4": 35.8, "LC-ωPBE-D3(BJ)": 38.8, "ωB97M-V in C-PCM": 67.3}}, "net_reaction": {"about": "That bond's reaction with the neutral reagent, between separate molecules in the continuum with no explicit water, each at 1 mol/L but for water, which is pure. Against eight measured equilibria, ωB97M-V's net reactions are 28 kJ/mol (109%) too favourable for the four in which HF replaces a borate's OH, and 6 (47%) off on average for the rest. Against the NBS tables (Wagman et al., J. Phys. Chem. Ref. Data 11, Suppl. 2, 1982), ωB97M-V in SMD hydrates a lone HF 14 kJ/mol (43%) too weakly, and a water 4 kJ/mol (16%) too strongly, which by itself makes the side with HF too high.", "smiles": "F + [O]=[W](=[O])([OH])[O][W](=[O])(=[O])[OH] >> [O]=[W](=[O])([OH])[F] + [O]=[W](=[O])([OH])[OH]", "free_energy_at_25_C_kJ_per_mol": {"ωB97M-V": -12.1, "PBE0-D3(BJ)": -7.8, "r²SCAN-D4": -14.9, "LC-ωPBE-D3(BJ)": -10.4, "CCSD(T)": 1.3, "ωB97M-V in C-PCM": -11.5}, "energy_without_thermal_terms_by_ωB97M-V_kJ_per_mol": -3.3}, "other_saddles_or_held_points": {"about": "These are the structures' own B3LYP-D4 energies, with no thermal terms, above the reactants' complex. None is on the paths above.", "list": [{"between": ["the products' complex", "an intermediate with the bond whole, and a new group other than water on the metal"], "is_a_saddle": true, "energy_kJ_per_mol": -5.8, "changing_bonds_ang": ["O–H 1.19", "O–W 2.68", "O–H 1.23"]}, {"between": ["intermediate 1", "an intermediate with the bond whole, and a new group other than water on the metal"], "is_a_saddle": true, "energy_kJ_per_mol": 7.8, "changing_bonds_ang": ["W–F 3.28"]}, {"between": ["intermediate 1", "an intermediate with the bond whole, and a new group other than water on the metal"], "is_a_saddle": true, "energy_kJ_per_mol": 46.5, "changing_bonds_ang": ["O–H 1.21", "W–F 2.32", "F–H 1.18"]}]}, "starts_in_the_search": 9897, "series": ["MO₂(OH)–OMO₂OH, in which what changes is the element M", "WO₂(OH)–OWO₂OH with each etchant"], "structures_ang": {"the separate cluster": ["O -0.228 2.588 -0.839", "W -0.956 1.049 -1.123", "O -0.570 0.574 -2.736", "O -2.811 1.260 -0.918", "O -0.239 -0.227 0.076", "W 1.154 -0.671 1.278", "O 2.332 -1.953 0.576", "O 2.083 0.738 1.639", "O 0.449 -1.233 2.748", "H -3.438 0.774 -1.482", "H 2.223 -2.899 0.780"], "the reactants' complex": ["O -1.183 2.299 -1.397", "W 0.035 2.158 -0.176", "O 0.445 3.748 0.375", "O 1.561 1.390 -0.894", "O -0.650 1.131 1.266", "W -1.199 -0.645 1.648", "O -2.585 -1.027 0.686", "O -1.638 -0.775 3.318", "O 0.152 -1.868 1.313", "F 1.406 -0.701 -2.283", "F 0.725 -2.506 -1.058", "H 1.502 0.565 -1.490", "H 0.367 -2.162 0.362", "H 1.063 -1.608 -1.672"], "saddle 1": ["O 0.083 -2.599 -2.609", "W -0.391 -1.353 -1.503", "O -1.352 -0.197 -2.363", "O -1.403 -2.136 -0.164", "O 1.140 -0.486 -0.797", "W 1.779 1.114 -0.011", "O 3.462 1.221 -0.374", "O 1.021 2.482 -0.743", "O 1.680 1.201 1.869", "F -0.877 1.156 1.223", "F -2.402 -0.544 1.458", "H -1.889 -1.521 0.506", "H 0.749 1.303 2.164", "H -1.601 0.359 1.343"], "intermediate 1": ["O -0.646 0.557 -2.665", "W -0.350 -0.946 -1.849", "O -1.247 -2.191 -2.660", "O 1.472 -1.389 -1.943", "O -0.890 -0.792 -0.082", "W -1.251 0.452 1.389", "O -2.551 1.306 0.628", "O -1.913 -0.714 2.486", "O 0.742 0.843 1.140", "F 2.641 0.034 -0.051", "F -0.925 1.807 2.738", "H 2.058 -0.851 -1.345", "H 1.075 1.517 1.754", "H 1.785 0.368 0.461"], "saddle 2": ["O 0.201 1.114 1.989", "W -0.231 -0.639 1.790", "O 0.238 -1.560 3.189", "O -2.072 -0.878 1.464", "O 0.720 -1.094 0.378", "W 1.338 0.446 -1.445", "O 1.998 1.390 -2.738", "O -0.296 0.067 -1.995", "O 1.304 1.642 -0.091", "F 2.611 -0.975 -1.468", "F -2.549 -0.227 -1.130", "H -2.392 -0.650 0.557", "H 0.745 1.471 0.986", "H -1.617 -0.105 -1.487"], "the products' complex": ["O 0.111 3.234 -2.107", "W 0.112 1.788 -1.156", "O -0.450 0.359 -2.224", "O -1.028 2.022 0.314", "O 1.722 1.471 -0.574", "W -0.094 -1.691 0.937", "O 0.341 -3.190 1.677", "O -0.119 -1.904 -0.800", "O 1.624 -0.854 1.077", "F -2.025 -1.940 1.097", "F -0.678 -0.075 1.960", "H -0.949 1.345 1.033", "H 1.768 -0.018 0.580", "H -0.335 -0.547 -1.813"], "saddle 3": ["O -0.586 -2.297 0.438", "W 0.995 -1.778 -0.056", "O 1.457 -2.684 -1.459", "O 2.285 -2.093 1.283", "O 0.841 0.012 -0.496", "W -0.304 1.544 -0.950", "O -0.358 1.309 -2.655", "O 0.920 2.736 -0.654", "O -1.774 0.419 0.113", "F -0.718 1.682 1.715", "F -1.780 2.771 -0.803", "H 2.044 -2.024 2.224", "H -1.626 -0.543 0.201", "H -1.395 0.945 1.097"], "intermediate 2": ["O -1.049 2.230 -2.236", "W 0.125 1.597 -1.118", "O 1.185 0.485 -1.962", "O 1.183 2.972 -0.356", "O -0.734 0.637 0.155", "W -0.804 -1.159 1.290", "O -0.528 -2.790 1.829", "O -1.866 -0.516 2.495", "O 0.600 -1.814 -0.467", "F -2.119 -1.603 -0.043", "F 0.853 -0.452 1.980", "H 0.846 3.882 -0.295", "H 1.361 -2.355 -0.203", "H 0.948 -1.115 -1.068"], "saddle 4": ["O -1.984 -1.906 -1.101", "W -1.645 -0.049 -1.068", "O -2.977 0.829 -1.738", "O -0.110 0.407 -2.018", "O -1.410 0.445 0.582", "W 1.354 -0.073 1.421", "O 2.928 -0.371 2.066", "O 1.777 0.826 -0.287", "O 0.897 -1.525 0.574", "F 0.882 1.782 1.929", "F 0.264 -0.440 2.976", "H 0.708 0.583 -1.438", "H -2.670 -2.280 -1.681", "H 1.988 1.771 -0.216"]}, "run_times": ["search by a learned potential (OrbMol-v2) plus a model of solvation, 5 runs (3 to 14 atoms): 32 to 1,013 s each on 16 vCPUs (AMD EPYC, Intel Xeon).", "convergence of saddles, with the descents to their ends, by B3LYP-D4 in C-PCM water, in PySCF, 7 runs (14 atoms): 477 to 1,207 s each on 8 vCPUs (AMD EPYC, Intel Xeon).", "relaxation of the lowest candidates by B3LYP-D4 in C-PCM water, in PySCF, 5 runs (11 to 14 atoms): 391 to 675 s each on 8 vCPUs (AMD EPYC, Intel Xeon).", "vibrations by B3LYP-D4 in C-PCM water, in PySCF, 9 runs (11 to 14 atoms): 156 to 415 s each on 16 vCPUs (AMD EPYC, Intel Xeon).", "def2-TZVPD single points in PySCF, in four functionals in SMD water, and in ωB97M-V also in C-PCM and a vacuum, 14 runs (2 to 14 atoms): 11 to 870 s each on 4 vCPUs (AMD EPYC, Intel Xeon).", "search by a learned potential (OrbMol-v2) plus a model of solvation, 4 runs (2 to 7 atoms): 11 to 144 s each on 4 vCPUs (AMD EPYC).", "relaxation of the lowest candidates by B3LYP-D4 in C-PCM water, in PySCF, 5 runs (2 to 7 atoms): 12 to 78 s each on 4 vCPUs (AMD EPYC).", "vibrations by B3LYP-D4 in C-PCM water, in PySCF, 4 runs (2 to 7 atoms): 6 to 67 s each on 4 vCPUs (AMD EPYC)."]}